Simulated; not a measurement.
{"material": "amorphous Ge₃₅Si₂₆Se₃₉", "family": "selector and phase-change alloys", "design": {"base": "Se", "second": "Ge", "second_percent": 35, "third": "Si", "third_percent": 26, "fourth": null, "fourth_percent": 0}, "nominal_atomic_percent": {"Ge": 35.0, "Se": 39.0, "Si": 26.0}, "method": "A learned potential (a NEP) cooled 6 melts of about 100 atoms (starting temperature 1200 K) at 0.7 K/ps, under 0.3 GPa, and another, PET-MAD, annealed them. r²SCAN+rVV10 then relaxed each glass's atoms and volume at 0 K. The melts were cooled under a load, which was chosen to bring six trial glasses near their measured densities. So fast a quench leaves more disorder than a real glass has, and the composition may really crystallise or unmix. VASP then calculated the cells in r²SCAN+rVV10 at one k-point, without spin. A cell counts as relaxed if no force is over 0.15 eV/Å. A learned potential proposes how the ions follow a strain or a field, and directions in which it slides are pinned. That can leave one cell's modulus a fifth too high. The moduli are Voigt's averages, an upper bound. Neighbours are counted within 0.4 Å of the sum of their covalent radii but not across four-membered rings, and their means are over the atoms. The mean bond length averages each kind of bond's median. The formation energy is from the elements' crystals and molecules, whose runs had their own cutoff and k-meshes, with no correction. The electrons' responses are plain r²SCAN's. The spectrum is of independent electrons on a finer mesh, with the empty bands raised by HSE06's shift. Tauc's line is fitted where α is 100,000 to 400,000 per cm. The index is at 1550 nm, from that spectrum alone. The index leaves out the defects' absorption, below the Tauc gap or under 0.25 eV in r²SCAN. A nearly gapless cell's index can be a fifth from the others'.", "check_against_measurements": {"summary": "Against measurements on chalcogenide films and glasses, this method's mean error, and its root-mean-square error in a change, were: density 3% low and 4% (32 cases, and 1 with no value); Young's modulus 14% low and 20% (32 cases); index 7% high and 11% (18 cases); dielectric constant κ 4% high and 24% (8 cases, and 2 with no value); Tauc gap 22% low and 29% (27 cases). Over amorphous materials of all sorts, they were 1% high and 2% for 50 bond lengths, and 1% high and 13% for 53 coordination numbers. Between like materials the Tauc gap did no better than predicting no change. There were too few cases to judge dielectric constant κ. No formation energy or thermal conductivity was compared.", "properties": {"density": {"bar": "met", "least_change_taken_as_resolved": "10%"}, "Young's modulus": {"bar": "missed, with an error in a change of 20%, against a bar of 13% and 44% for predicting no change", "least_change_taken_as_resolved": "22%"}, "refractive index": {"bar": "missed, with an error in a change of 11%, against a bar of 3.5% and 22% for predicting no change", "least_change_taken_as_resolved": "13%"}, "mean bond length": {"bar": "missed, with an error in a change of 2.7% among films, against a bar of 2% and 22% for predicting no change", "least_change_taken_as_resolved": "4%"}, "mean coordination number": {"bar": "missed, with an error in a change of 13% (15% among films), against a bar of 10% and 69% for predicting no change", "least_change_taken_as_resolved": "17%"}}, "failed": {"Tauc gap, between like materials": "an error in a change of 29%, against a bar of 9% and 24% for predicting no change"}}, "remarks": ["Tauc's line is fitted to the cells' mean r²SCAN spectrum of independent electrons, raised by that much, where α is 100,000 to 400,000 cm⁻¹."], "density_g_per_cm3": {"mean": 4.114, "standard_error": 0.026, "cells": 6}, "youngs_modulus_gpa": {"mean": 42.537, "standard_error": 1.435, "cells": 6}, "refractive_index": {"mean": 3.443, "standard_error": 0.037, "cells": 4}, "static_dielectric_constant": {"mean": 13.868, "standard_error": 0.361, "cells": 4}, "tauc_gap_ev": {"mean": 0.913, "standard_error": 0.052, "cells": 4}, "mean_coordination": {"mean": 3.187, "standard_error": 0.012, "cells": 6}, "mean_bond_length_angstrom": {"mean": 2.402, "standard_error": 0.003, "cells": 6}, "formation_energy_ev_per_atom": {"mean": -0.09, "standard_error": 0.007, "cells": 6}, "reuss_lower_bound_on_youngs_modulus_gpa": 40.086, "neighbours": {"Ge": {"Ge": {"number": 1.924, "median_distance_angstrom": 2.497}, "Se": {"number": 0.971, "median_distance_angstrom": 2.462}, "Si": {"number": 0.857, "median_distance_angstrom": 2.414}}, "Se": {"Ge": {"number": 0.872, "median_distance_angstrom": 2.462}, "Si": {"number": 1.265, "median_distance_angstrom": 2.3}}, "Si": {"Ge": {"number": 1.154, "median_distance_angstrom": 2.414}, "Se": {"number": 1.897, "median_distance_angstrom": 2.3}, "Si": {"number": 0.949, "median_distance_angstrom": 2.353}}}, "spectrum": {"note": "Near and below the gap it includes the defect states that so fast a quench leaves.", "photon_energy_ev": [0.4, 0.9, 1.4, 1.9, 2.4, 2.9, 3.4, 3.9], "epsilon_2": [0.0, 2.083, 2.864, 4.669, 6.628, 8.25, 9.855, 11.332]}, "notes_on_the_results": {"remarks": ["HSE06's highest filled and lowest empty levels at Γ, which may be a defect's, lie 0.87, 0.84, 0.67, 0.71 eV apart in the cells. It puts the six levels on each side of the gap 0.37 eV further apart, on average, than r²SCAN does.", "The cells' own indices are 3.475, 3.460, 3.500, 3.333, and those cells' mean density is 4.123 g/cm³."]}, "run_times": ["melt and quench on a learned NEP in LAMMPS, and an anneal on PET-MAD-S 1.6, 6 runs (100 atoms): 1,171 to 1,458 s each on 4 vCPUs (AMD EPYC).", "r²SCAN+rVV10 relaxation in VASP, 6 runs (100 atoms): 364 to 1,871 s each on 16 vCPUs (AMD EPYC, Intel Xeon).", "r²SCAN response to a field in VASP, 4 runs (100 atoms): 1,473 to 2,793 s each on 16 vCPUs (AMD EPYC).", "r²SCAN+rVV10 force constants in VASP, 4 runs (100 atoms): 387 to 564 s each on 16 vCPUs (AMD EPYC, Intel Xeon).", "r²SCAN+rVV10 elastic constants in VASP, 6 runs (100 atoms): 588 to 1,063 s each on 16 vCPUs (AMD EPYC, Intel Xeon).", "HSE06 levels in VASP, 4 runs (100 atoms): 150 to 187 s each on 16 vCPUs (AMD EPYC).", "r²SCAN optical spectrum in VASP, 4 runs (100 atoms): 312 to 547 s each on 16 vCPUs (AMD EPYC, Intel Xeon)."]}